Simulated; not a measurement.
{"formula": "Ba2CaAsO6", "space_group": "Fm-3m", "property": "magnetic moments under pressure", "method": {"name": "r²SCAN, from cells of slightly less and more volume with the shape and atoms relaxed, at 0 K", "program": "dft", "known_error": "In our tests of r²SCAN on three strongly magnetic metals, the net moment's fall with pressure was within 12% of the measured one in two of them, but three times too small in YFe₂, and in 29 crystals whose d ln m/d ln V was 1 or more, another meta-GGA found no magnetic order in half, and typically differed by a factor of two in the rest."}, "notes": ["The remaining notes are on the crystal's structure and ground state.", "r²SCAN can give a metal moments that are too large, or that the real one lacks, and can choose the wrong order."], "caution": "The crystal's structure or ground state is in some doubt; see the notes after the results.", "values": {"log_moment_slope_with_log_volume": 0.21, "hydrostatic_bulk_modulus_GPa": 121}, "structure": {"cell": {"a": 8.249}, "sites": [["Ba", "8c", 0.25, 0.25, 0.25], ["Ca", "4a", 0, 0, 0], ["As", "4b", 0.5, 0.5, 0.5], ["O", "24e", 0.277, 0, 0]], "relaxed_in": "r²SCAN", "starting_structure": "a calculated one from the Alexandria database"}, "ground_state": {"method": "r²SCAN", "program": "dft", "energy_above_hull_meV_per_atom": 111, "magnetic_order": "ferromagnetic"}, "notes_on_the_results": {"notes": ["With 2% less and more volume (steps of 0.02 in ln V), and the shape and atoms relaxed, in the same magnetic order, the pressure changes by +2.54 and −2.31 GPa, which is a bulk modulus of 121 GPa.", "The integral of the spin density's size, which is 0.12 μB per atom, changes by −0.43% when squeezed and by +0.43% when stretched, so d ln m/d ln V is 0.21. The net moment doesn't change.", "The remaining notes are on the crystal's structure and ground state.", "The crystal's carriers and moments are those of holes in its anions' p bands. A functional without exact exchange spreads such holes too far, and so can a hybrid on the same symmetric structure. A real crystal would probably trap them, on single anions or in bonds between two, and not be a magnetic metal."]}, "run_times": {"this_property": ["r²SCAN relaxation in a fixed cell, 3 runs (10 atoms, 9×9×9 k-mesh, spin-polarised): from 4 s (2 steps) to 32 s (3 steps) on 16 vCPUs, summing to 47 s."]}}